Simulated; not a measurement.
{"formula": "Ca2Rh3AlSi4", "space_group": "P-4m2", "property": "Bader charges", "method": {"name": "r²SCAN, with Bader's analysis of the density", "program": "our DFT code", "known_error": "In our tests on over 100 crystals, our DFT code's and VASP's mean charges of an element differed by 0.01 e in the median, and by about 0.3 e at most, in perchlorates, where our DFT code's match a calculation with all the electrons."}, "notes": ["Sites are numbered by element in the order of the structure's list, and are given only where an element's atoms differ by 0.05 e or more.", "A Bader charge is not an oxidation state: in a salt it's usually smaller, and in an alloy it also counts how the atoms share the space.", "Our own script averages the atoms' charges, and gives any maximum of the density on a bond between two like atoms of a non-metal or metalloid to those atoms.", "Electrons between the atoms, as in an electride, count as an atom's unless the density has a maximum there."], "values": {"mean_charges_e": {"Ca": 1.39, "Rh": -1.43, "Al": 1.84, "Si": -0.08}, "charges_of_unlike_sites_e": {"Rh1": -1.15, "Rh2": -1.57, "Si1": 0.77, "Si2": 0.73, "Si3": -0.91}, "mean_basin_volumes_Å3": {"Ca": 12.8, "Rh": 22.4, "Al": 7.3, "Si": 17.3}}, "structure": {"cell": {"a": 4.031, "c": 10.427}, "sites": [["Ca", "2g", 0, 0.5, 0.2544], ["Rh", "1a", 0, 0, 0], ["Rh", "2g", 0, 0.5, 0.6231], ["Al", "1b", 0.5, 0.5, 0], ["Si", "1c", 0.5, 0.5, 0.5], ["Si", "1d", 0, 0, 0.5], ["Si", "2g", 0, 0.5, 0.8572]], "relaxed_in": "r²SCAN", "starting_structure": "a calculated one from the Alexandria database"}, "ground_state": {"method": "r²SCAN", "program": "our DFT code", "energy_above_hull_meV_per_atom": 92, "magnetic_order": "none"}, "run_times": {"this_property": ["Our DFT code, r²SCAN single point with Bader charges (10 atoms, 576 k-points): 33 s on 4 vCPUs (AMD EPYC)."]}}